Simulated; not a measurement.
{"material": "amorphous Ca₀.₆Si₀.₄O₁.₄ on 4H-SiC", "family": "amorphous insulators on GaN and silicon carbide", "design": {"channel": "4H-SiC", "host": "Ca", "guest": "Si", "share": 0.4, "nitrogen": 0}, "what": "one cell of amorphous Ca₀.₆Si₀.₄O₁.₄", "formula": "Ca28O66Si19", "method": "Quenched from the melt with the learned potential PET-MAD, which also gave the vibrations, and relaxed with its cell in r²SCAN (our DFT code). The gap with vibrations is from one snapshot, so its difference from the gap at rest is noisy. A gap is at Γ. It passes over one filled level for every 20 anions, and up to as many empty ones that are spread over fewer than ten atoms. The optical permittivity is from r²SCAN in VASP.", "check_against_measurements": {"summary": "Barriers for holes were compared with 18 photoemission values from three groups, mostly of simple oxides on GaN. A change of insulator within one group's values was 0.63 eV off, against 1.03 eV for predicting no change, but among the metal oxides alone it was hardly better than predicting no change. Barriers for electrons failed the same check (1.6 eV off, no better than no change), and oxynitrides, the interface's own dipole and the other properties are unchecked.", "properties": {"barrier for holes": {"bar": "missed, with an error in a change of 0.63 eV, where 0.5 was allowed and predicting no change gives 1.03", "least_change_taken_as_resolved": "0.65 eV"}}, "failed": {"barrier for electrons": "an error in a change of 1.63 eV, against a bar of 0.50 and 1.60 for predicting no change"}}, "known_limit": "Against 12 measured cases on GaN and SiC, ten of this method's conduction edges were within about 0.8 eV, as often high as low. MgO's was about 3 eV too low, and that of an oxide of Al and Ti 1.5 eV too high. So a change in the barrier for electrons between insulators was no better than predicting none.", "caveats": ["By our own rule, a cell is partly crystallised if its cations' strongest Bragg peak is over half a perfect crystal's. Glassy ones have 0.15 to 0.4 of it, and some lie between.", "The hybrid's gaps of these glasses can miss those of real films by about 2 eV either way. Silica's is 9.9 eV against a measured 8.9 (Afanas'ev and Stesmans, 2000), and MgO's barriers on GaN are 2.3 eV for holes and 0.1 for electrons, against a measured 1.2 and 2.8 (Supardan and colleagues, 2019)."], "quench_ps": 13.8, "partly_crystallised": false, "density_g_cm3": 2.795, "optical_permittivity_zz": 2.706, "gap_ev": {"r2scan": 4.415, "hse06": 5.482, "dielectric_dependent_pbe0": 7.361, "dielectric_dependent_pbe0_with_vibrations": 6.787}, "cations": {"Ca": {"anions_around": 5.893, "median_bond_angstrom": 2.381}, "Si": {"anions_around": 4.0, "median_bond_angstrom": 1.631}}, "largest_force_left_ev_angstrom": 0.024, "structure_from_learned_potential": {"lattice_angstrom": [[11.839, 0.0, 0.0], [0.0, 11.839, 0.0], [0.0, 0.0, 11.839]], "sites_fractional": [["Si", 0.9, 0.9381, 0.0685], ["Ca", 0.9085, 0.4498, 0.9017], ["Ca", 0.826, 0.5406, 0.6394], ["Ca", 0.3971, 0.7626, 0.7028], ["Ca", 0.5585, 0.6475, 0.4625], ["O", 0.5063, 0.195, 0.4024], ["O", 0.3077, 0.382, 0.2554], ["O", 0.0721, 0.3449, 0.9091], ["Ca", 0.0155, 0.4941, 0.4165], ["Si", 0.6779, 0.7646, 0.6875], ["O", 0.6841, 0.0971, 0.7519], ["O", 0.5993, 0.0584, 0.5453], ["Ca", 0.0932, 0.1702, 0.5122], ["O", 0.2377, 0.1023, 0.6164], ["O", 0.8938, 0.184, 0.8203], ["O", 0.0457, 0.9823, 0.6421], ["O", 0.5154, 0.7856, 0.852], ["O", 0.5664, 0.7781, 0.6122], ["O", 0.539, 0.4866, 0.3324], ["Ca", 0.0875, 0.8037, 0.5513], ["O", 0.33, 0.3815, 0.4859], ["Si", 0.5779, 0.5341, 0.7152], ["Ca", 0.4853, 0.2994, 0.2438], ["Ca", 0.1631, 0.6731, 0.2559], ["O", 0.1363, 0.1734, 0.1164], ["O", 0.465, 0.8605, 0.05], ["Si", 0.2344, 0.6418, 0.9861], ["O", 0.8566, 0.4275, 0.2023], ["O", 0.3245, 0.7343, 0.9338], ["Ca", 0.8519, 0.0037, 0.758], ["O", 0.4994, 0.627, 0.0247], ["Si", 0.33, 0.7731, 0.3986], ["Ca", 0.3896, 0.0007, 0.5445], ["O", 0.1547, 0.6109, 0.8767], ["O", 0.2915, 0.528, 0.0335], ["O", 0.1989, 0.5302, 0.3927], ["O", 0.9738, 0.6075, 0.2589], ["Si", 0.4786, 0.166, 0.0298], ["O", 0.0713, 0.2638, 0.7041], ["Si", 0.5727, 0.1007, 0.6759], ["O", 0.2756, 0.3286, 0.8195], ["Ca", 0.4272, 0.5609, 0.1943], ["O", 0.8911, 0.8296, 0.4061], ["Ca", 0.346, 0.1575, 0.7791], ["Ca", 0.418, 0.9441, 0.2148], ["O", 0.6065, 0.1487, 0.978], ["O", 0.822, 0.9605, 0.1795], ["O", 0.5965, 0.4333, 0.8046], ["O", 0.0728, 0.0641, 0.3002], ["Ca", 0.9947, 0.7069, 0.949], ["Ca", 0.2262, 0.346, 0.0735], ["O", 0.6795, 0.3046, 0.2007], ["O", 0.6741, 0.6344, 0.7455], ["O", 0.398, 0.8927, 0.3967], ["O", 0.031, 0.9855, 0.0912], ["O", 0.9478, 0.6407, 0.5121], ["Ca", 0.8831, 0.0141, 0.3491], ["Si", 0.1449, 0.3478, 0.7933], ["O", 0.871, 0.2161, 0.1226], ["O", 0.5118, 0.2231, 0.6775], ["O", 0.702, 0.2487, 0.4776], ["O", 0.1506, 0.7086, 0.0684], ["O", 0.358, 0.712, 0.2766], ["O", 0.1607, 0.6686, 0.6608], ["O", 0.77, 0.3679, 0.9959], ["Si", 0.1762, 0.9974, 0.6891], ["Si", 0.6243, 0.1364, 0.433], ["O", 0.6935, 0.0659, 0.343], ["Ca", 0.2823, 0.9405, 0.9726], ["Ca", 0.4365, 0.4597, 0.9092], ["Ca", 0.6895, 0.2687, 0.8486], ["O", 0.1309, 0.322, 0.3973], ["O", 0.9656, 0.6046, 0.7772], ["O", 0.909, 0.2007, 0.3921], ["O", 0.135, 0.4637, 0.7145], ["O", 0.7529, 0.6533, 0.3869], ["O", 0.8981, 0.8031, 0.0623], ["Ca", 0.0202, 0.2573, 0.2479], ["Si", 0.9311, 0.2626, 0.7186], ["Ca", 0.5075, 0.3452, 0.5295], ["Si", 0.1282, 0.047, 0.1758], ["O", 0.443, 0.5668, 0.7189], ["O", 0.6153, 0.502, 0.5847], ["O", 0.491, 0.1177, 0.1597], ["Si", 0.465, 0.7469, 0.9716], ["O", 0.8922, 0.2037, 0.5991], ["O", 0.1882, 0.0258, 0.8232], ["O", 0.7814, 0.7429, 0.592], ["O", 0.1934, 0.7889, 0.4021], ["O", 0.7258, 0.8609, 0.7687], ["O", 0.2416, 0.9757, 0.1581], ["Ca", 0.7168, 0.4521, 0.3428], ["Ca", 0.6944, 0.1064, 0.1539], ["Ca", 0.2877, 0.5438, 0.5782], ["Si", 0.0992, 0.5919, 0.7516], ["O", 0.4772, 0.0118, 0.7211], ["O", 0.8667, 0.3807, 0.7307], ["O", 0.3952, 0.0907, 0.9517], ["O", 0.253, 0.8893, 0.6496], ["O", 0.857, 0.4025, 0.4823], ["O", 0.8649, 0.9997, 0.9534], ["Ca", 0.5883, 0.9597, 0.8786], ["Ca", 0.8406, 0.7503, 0.2306], ["O", 0.0723, 0.4288, 0.1657], ["O", 0.3751, 0.695, 0.5035], ["Ca", 0.9969, 0.1544, 0.9745], ["Si", 0.8394, 0.2672, 0.4863], ["Si", 0.7897, 0.3276, 0.1229], ["Si", 0.8426, 0.7194, 0.4708], ["Si", 0.2466, 0.3996, 0.3779], ["Si", 0.9653, 0.5108, 0.1611], ["O", 0.9289, 0.5653, 0.0438], ["O", 0.436, 0.2993, 0.0377]]}, "structure_after_r2scan": {"lattice_angstrom": [[11.262, -0.045, -0.394], [-0.045, 11.759, 0.58], [-0.394, 0.58, 12.207]], "sites_fractional": [["Si", 0.8616, 0.9494, 0.0729], ["Ca", 0.8207, 0.4838, 0.8793], ["Ca", 0.8475, 0.5124, 0.6174], ["Ca", 0.4371, 0.7888, 0.7393], ["Ca", 0.5764, 0.6458, 0.4697], ["O", 0.4898, 0.1768, 0.4139], ["O", 0.3093, 0.3747, 0.2691], ["O", 0.0902, 0.331, 0.9182], ["Ca", 0.017, 0.5082, 0.3732], ["Si", 0.7227, 0.7437, 0.6815], ["O", 0.7083, 0.0693, 0.7651], ["O", 0.6237, 0.0499, 0.5574], ["Ca", 0.1041, 0.1977, 0.5465], ["O", 0.2585, 0.1023, 0.6237], ["O", 0.9383, 0.1472, 0.8216], ["O", 0.0586, 0.9854, 0.6273], ["O", 0.5764, 0.7829, 0.8983], ["O", 0.5951, 0.7917, 0.6414], ["O", 0.5391, 0.4878, 0.3607], ["Ca", 0.0866, 0.8127, 0.5326], ["O", 0.3285, 0.4017, 0.4964], ["Si", 0.5856, 0.5294, 0.7298], ["Ca", 0.4688, 0.2751, 0.2392], ["Ca", 0.148, 0.7363, 0.2303], ["O", 0.1291, 0.1725, 0.1281], ["O", 0.4746, 0.8833, 0.0486], ["Si", 0.2422, 0.6575, 0.9727], ["O", 0.8242, 0.4545, 0.1689], ["O", 0.3634, 0.7304, 0.9381], ["Ca", 0.8818, 0.0027, 0.7113], ["O", 0.548, 0.6657, 0.1018], ["Si", 0.3359, 0.7791, 0.3976], ["Ca", 0.3987, 0.0093, 0.5307], ["O", 0.1489, 0.6683, 0.8614], ["O", 0.2871, 0.5308, 0.0157], ["O", 0.2086, 0.5457, 0.3478], ["O", 0.959, 0.6268, 0.2132], ["Si", 0.434, 0.1656, 0.029], ["O", 0.0718, 0.2994, 0.7061], ["Si", 0.5919, 0.083, 0.6818], ["O", 0.2955, 0.3064, 0.8116], ["Ca", 0.4082, 0.5691, 0.2266], ["O", 0.8953, 0.8402, 0.4419], ["Ca", 0.3619, 0.1323, 0.7927], ["Ca", 0.4139, 0.9332, 0.2152], ["O", 0.5431, 0.1555, 0.9469], ["O", 0.8036, 0.9237, 0.192], ["O", 0.6057, 0.4298, 0.8305], ["O", 0.0613, 0.0422, 0.2936], ["Ca", 0.9514, 0.7354, 0.9004], ["Ca", 0.2079, 0.3546, 0.0816], ["O", 0.6557, 0.3123, 0.1865], ["O", 0.7041, 0.6159, 0.7554], ["O", 0.4051, 0.9016, 0.398], ["O", 0.9996, 0.9983, 0.0838], ["O", 0.9509, 0.6239, 0.485], ["Ca", 0.8781, 0.0061, 0.348], ["Si", 0.1609, 0.3477, 0.8088], ["O", 0.8616, 0.2191, 0.173], ["O", 0.5423, 0.2121, 0.6776], ["O", 0.7022, 0.2458, 0.4627], ["O", 0.1748, 0.7332, 0.0511], ["O", 0.3624, 0.7401, 0.2742], ["O", 0.1477, 0.6632, 0.6442], ["O", 0.7842, 0.3291, 0.9946], ["Si", 0.1985, 0.9801, 0.6758], ["Si", 0.6229, 0.1277, 0.4372], ["O", 0.6817, 0.0651, 0.3456], ["Ca", 0.2613, 0.9202, 0.9846], ["Ca", 0.415, 0.4376, 0.8991], ["Ca", 0.6782, 0.2478, 0.8428], ["O", 0.1287, 0.3372, 0.4049], ["O", 0.9618, 0.5837, 0.7639], ["O", 0.9259, 0.1834, 0.4191], ["O", 0.1802, 0.4828, 0.7656], ["O", 0.7494, 0.6696, 0.3566], ["O", 0.8546, 0.8311, 0.0169], ["Ca", 0.0358, 0.2428, 0.2698], ["Si", 0.9349, 0.2554, 0.7339], ["Ca", 0.5147, 0.3464, 0.5204], ["Si", 0.1108, 0.0384, 0.1736], ["O", 0.4526, 0.5792, 0.7372], ["O", 0.6096, 0.4936, 0.6077], ["O", 0.481, 0.1106, 0.1538], ["Si", 0.4984, 0.7591, 0.0037], ["O", 0.8901, 0.2073, 0.6138], ["O", 0.2189, 0.9716, 0.8074], ["O", 0.767, 0.6939, 0.5655], ["O", 0.1931, 0.7906, 0.3963], ["O", 0.8263, 0.8146, 0.7424], ["O", 0.2147, 0.9477, 0.1643], ["Ca", 0.713, 0.4527, 0.3232], ["Ca", 0.682, 0.1017, 0.1569], ["Ca", 0.2988, 0.5557, 0.5942], ["Si", 0.1027, 0.6006, 0.7542], ["O", 0.4898, 0.9955, 0.7273], ["O", 0.8451, 0.3555, 0.752], ["O", 0.3248, 0.0979, 0.9759], ["O", 0.2707, 0.8825, 0.6224], ["O", 0.865, 0.3963, 0.4664], ["O", 0.7826, 0.0512, 0.0061], ["Ca", 0.6203, 0.9673, 0.911], ["Ca", 0.7651, 0.7277, 0.1677], ["O", 0.0486, 0.4274, 0.1632], ["O", 0.3921, 0.6889, 0.4952], ["Ca", 0.9588, 0.1927, 0.9991], ["Si", 0.8468, 0.2598, 0.4864], ["Si", 0.7792, 0.3283, 0.1266], ["Si", 0.8439, 0.7135, 0.4521], ["Si", 0.2501, 0.4132, 0.3788], ["Si", 0.9502, 0.5249, 0.1314], ["O", 0.9208, 0.5756, 0.0062], ["O", 0.4028, 0.299, 0.0475]]}, "run_times": ["r²SCAN and HSE06 on the channel's crystal in our DFT code (8 atoms): 8 s on 16 vCPUs (Intel Xeon).", "melt, quench and vibrations of the glass with PET-MAD, 6 runs (113 atoms): 1,828 to 2,548 s each on 4 vCPUs (AMD EPYC).", "r²SCAN relaxation of the glass in our DFT code, 6 runs (113 atoms): 233 to 663 s each on 16 vCPUs (AMD EPYC, Intel Xeon).", "levels of the glass in our DFT code, once with HSE06 and twice with dielectric-dependent PBE0, 6 runs (113 atoms): 206 to 513 s each on 16 vCPUs (AMD EPYC, Intel Xeon).", "melt and quench of the insulator on the channel with PET-MAD, 10 runs (288 atoms): 1,222 to 1,606 s each on 16 vCPUs (AMD EPYC).", "r²SCAN relaxation of the stack in our DFT code, 10 runs (384 atoms): 162 to 609 s each on 16 vCPUs (AMD EPYC, Intel Xeon)."]}